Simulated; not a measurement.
{"formula": "Mo2AlC", "space_group": "R3m", "property": "surface energy and work function", "of": {"face": "(0 0 0 1)", "terminations": ["Mo, with C at 1.20 Å, Mo at 2.41 Å and Al at 4.57 Å beneath it as cut", "Al, with Mo at 2.15 Å beneath it as cut"]}, "method": {"name": "r²SCAN on a slab", "program": "dft", "known_error": "In our r²SCAN tests, work functions were 0.2 eV too low on average and up to 0.7 (37 faces of 16 crystals), and five elements' mean surface energies within 21% of measurement; compounds' are untested."}, "notes": ["The surface stress is rough: in our test on one face of a metal, it went from 0.8 to 1.9 N/m with the mesh and the thickness.", "The cut breaks 38.4 Mo–Al (2.80 Å) bonds per nm², for the two new faces together.", "The slab's two sides differ, so its energy and stress are their means, and any pair of numbers is in the order of the terminations.", "The slab is bare and stoichiometric. A learned potential (PET-OMat) chose its cut and starting positions, from which r²SCAN relaxed it, with its middle held. A reconstruction may have been missed, and no other thickness was tried."], "caution": "The crystal's structure or ground state is in some doubt; see the notes after the results.", "structure": {"cell": {"a": 3.004, "c": 20.296}, "sites": [["Mo", "3a", 0, 0, 0], ["Mo", "3a", 0, 0, 0.2145], ["Al", "3a", 0, 0, 0.4394], ["C", "3a", 0, 0, 0.6071]], "relaxed_in": "r²SCAN", "starting_structure": "a calculated one from the Alexandria database", "slab": {"atoms": 8, "thickness_A": 13.5, "surface_cell": {"a": 3.0, "b": 3.0, "gamma": 120.0}}}, "values": {"mean_surface_energy_J_per_m2": 2.44, "work_function_eV": [4.67, 4.46], "mean_tensile_surface_stress_averaged_over_directions_N_per_m": 1.7, "outer_atoms_move_out_from_slab_middle_A": [{"Mo": -0.06}, {"Al": -0.01}]}, "ground_state": {"method": "r²SCAN", "program": "dft", "energy_above_hull_meV_per_atom": 77, "magnetic_order": "none"}, "notes_on_the_results": {"notes": ["The remaining notes are on the crystal's structure and ground state.", "Another structure of this formula, one built by analogy with a form of Mo₂GaC, in space group P6_3/mmc, lies 12 meV per atom below the crystal."]}, "run_times": {"this_property": ["The learned potential PET-OMat, first guess at the structure, which DFT may not use (4 atoms): 9 s on 4 vCPUs (AMD EPYC).", "The learned potential PET-OMat, screening and relaxations of candidate slabs, 3 runs (at most 112 atoms): from 31 s (1 face) to 2.0 min (13 faces) on 16 vCPUs (AMD EPYC), summing to 3.2 min.", "r²SCAN relaxation in a fixed cell, 2 runs (24 atoms, 72 k-points, cell with vacuum): 37 s (5 steps) and 49 s (6 steps) on 16 vCPUs (AMD EPYC).", "r²SCAN relaxation in a fixed cell (8 atoms, 144 k-points, cell with vacuum, 5 steps): 21 s on 4 vCPUs (AMD EPYC).", "r²SCAN single point, 2 runs (24 atoms, 144 k-points, cell with vacuum): 37 to 54 s each on 16 vCPUs (AMD EPYC).", "r²SCAN single point, 4 runs: from 15 s (8 atoms, 324 k-points, cell with vacuum) to 63 s (4 atoms, 3,744 k-points) on 4 vCPUs (AMD EPYC), summing to 2.8 min.", "Together these used 1.9 vCPU-hours.", "These runs were for 3 cuts of its faces together."]}}